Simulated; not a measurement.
{"formula": "Ti3Mn2", "space_group": "P4/mmm", "property": "magnetic ground state among collinear orders", "method": {"name": "r²SCAN", "program": "dft", "known_error": "On metals of V to Ni other than oxides and halides in our tests, it told rightly whether a magnet has a net moment or is an antiferromagnet in 82 of 96, made strong magnets' net moments 14% too large on average, and gave moments to 13 of 22 that have no magnetic order. Its competing phases and elements may have used any of our builds. Put on one zero, their energies agreed within 0.13 meV per atom in nine of ten, but about one magnetic run in fifty ended in another state."}, "notes": ["The moments are spins alone, and a site's is that within a sphere whose radius is about 0.4 of its atom's shortest bond.", "A label such as Ti1 counts that element's sites, in the structure's order.", "Moments that are too large can reverse the polarisation's sign, as they do in iron.", "In our tests r²SCAN made most magnetic metals' net moments too large, a few by over half. A weak moment can be several times too large, and even a large one may not be real."], "caution": "Some of these results are doubtful; see the notes after them.", "structure": {"cell": {"a": 3.023, "c": 15.771}, "sites": [["Ti", "1a", 0, 0, 0], ["Ti", "1d", 0.5, 0.5, 0.5], ["Ti", "2g", 0, 0, 0.1947], ["Ti", "2g", 0, 0, 0.3788], ["Mn", "2h", 0.5, 0.5, 0.0956], ["Mn", "2h", 0.5, 0.5, 0.2882]], "relaxed_in": "r²SCAN", "starting_structure": "a calculated one from the Alexandria database"}, "values": {"magnetic_order": "ferrimagnetic", "kind_of_order_is_decided_in_this_method": true, "net_moment_μB_per_formula_unit": 1.45, "magnetisation_T": 0.24, "site_moments_μB": {"Ti1": -0.87, "Ti2": 0.1, "Ti3": -0.74, "Ti4": -0.44, "Mn1": 2.26, "Mn2": 1.4}, "spin_polarisation_at_fermi_level_percent": -53, "list_of_orders": [{"order": "the ground state's order (spins opposed in all of the Mn1–Ti1 pairs at 2.62 Å, none of the Mn2–Mn2 pairs at 3.02 Å, none of the Mn1–Mn1 pairs at 3.02 Å and none of the Mn2–Mn2 pairs at 6.69 Å)", "energy_meV_per_magnetic_atom": 0}, {"order": "spins opposed in all of the Mn1–Ti1 pairs at 2.62 Å, none of the Mn2–Mn2 pairs at 3.02 Å, none of the Mn1–Mn1 pairs at 3.02 Å and all of the Mn2–Mn2 pairs at 6.69 Å", "energy_meV_per_magnetic_atom": 4.4}, {"order": "spins opposed in none of the Mn2–Mn2 pairs at 3.02 Å, 1/5 of the Mn1–Mn1 pairs at 3.02 Å and all of the Mn2–Mn2 pairs at 6.69 Å (no moment on Ti)", "energy_meV_per_magnetic_atom": 49}]}, "ground_state": {"method": "r²SCAN", "program": "dft", "energy_above_hull_meV_per_atom": 25}, "notes_on_the_results": {"notes": ["By their coarse meshes of k-points, the list's energies can be several meV off.", "The polarisation is averaged over about 0.1 eV, and is negative since it favours the minority spin.", "This is the lowest state found from 37 collinear starts. The list's distances and energies, per Mn, are from rougher runs with fewer k-points, on the structure relaxed from parallel spins. Some spins of a parallel start turned over by themselves, so there is no relaxed parallel state to compare with. The list leaves out further states, from +96 up."]}}